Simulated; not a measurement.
{"formula": "Li2B3O4F3", "space_group": "P2_12_12_1", "property": "electric field gradients and quadrupole couplings", "method": {"name": "r²SCAN", "program": "dft", "known_error": "In our tests on 74 crystals, 83 quadrupole couplings of various elements lay typically 10% from the measured ones, and within 25% four times in five, though small ones can be far off."}, "notes": ["The gradients are for atoms at rest. Vzz is the tensor's principal value of largest size. A coupling is the size of eQVzz/h, for the isotope's tabulated quadrupole moment Q (Stone, IAEA, INDC(NDS)-0833, 2021). A site's number counts its element's sites in the structure's order.", "The remaining notes are on the crystal's structure and ground state.", "The gap in r²SCAN is typically 20 to 30% too narrow, by our tests."], "caution": "Some of these results are doubtful; see the notes after them.", "structure": {"cell": {"a": 4.848, "b": 8.741, "c": 12.287}, "sites": [["Li", "4a", 0.0856, 0.1457, 0.1031], ["Li", "4a", 0.1697, 0.208, 0.5706], ["B", "4a", 0.0181, 0.921, 0.2689], ["B", "4a", 0.0877, 0.1809, 0.3401], ["B", "4a", 0.0934, 0.4684, 0.0381], ["O", "4a", 0.0296, 0.626, 0.0582], ["O", "4a", 0.0441, 0.3662, 0.1293], ["O", "4a", 0.0445, 0.8271, 0.1812], ["O", "4a", 0.0584, 0.0736, 0.2511], ["F", "4a", 0.0651, 0.9163, 0.5537], ["F", "4a", 0.126, 0.5477, 0.5046], ["F", "4a", 0.1208, 0.7915, 0.854]], "relaxed_in": "r²SCAN", "starting_structure": "a calculated one from the Materials Project"}, "values": {"sites": {"Li1": {"Vzz_1e21_V_per_m2": 0.082, "asymmetry": 0.61, "isotope": "7Li", "quadrupole_coupling_size_MHz": 0.08, "highest_NQR_line_MHz": 0.042}, "Li2": {"Vzz_1e21_V_per_m2": -0.155, "asymmetry": 0.43, "isotope": "7Li", "quadrupole_coupling_size_MHz": 0.15, "highest_NQR_line_MHz": 0.077}, "B1": {"Vzz_1e21_V_per_m2": 2.53, "asymmetry": 0.12, "Vzz_axis": "at 88° to its shortest bond (to O)", "isotope": "11B", "quadrupole_coupling_size_MHz": 2.48, "highest_NQR_line_MHz": 1.24}, "B2": {"Vzz_1e21_V_per_m2": 0.61, "asymmetry": 0.23, "Vzz_axis": "towards a neighbouring F", "isotope": "11B", "quadrupole_coupling_size_MHz": 0.599, "highest_NQR_line_MHz": 0.302}, "B3": {"Vzz_1e21_V_per_m2": 0.65, "asymmetry": 0.85, "Vzz_axis": "at 44° to its shortest bond (to F)", "isotope": "11B", "quadrupole_coupling_size_MHz": 0.639, "highest_NQR_line_MHz": 0.355}, "O1": {"Vzz_1e21_V_per_m2": 9.06, "asymmetry": 0.65, "isotope": "17O", "quadrupole_coupling_size_MHz": 5.61, "highest_NQR_line_MHz": 1.57}, "O2": {"Vzz_1e21_V_per_m2": 8.43, "asymmetry": 0.25, "isotope": "17O", "quadrupole_coupling_size_MHz": 5.22, "highest_NQR_line_MHz": 1.55}, "O3": {"Vzz_1e21_V_per_m2": 9.24, "asymmetry": 0.53, "isotope": "17O", "quadrupole_coupling_size_MHz": 5.72, "highest_NQR_line_MHz": 1.63}, "O4": {"Vzz_1e21_V_per_m2": 8.22, "asymmetry": 0.33, "isotope": "17O", "quadrupole_coupling_size_MHz": 5.09, "highest_NQR_line_MHz": 1.5}, "F1": {"Vzz_1e21_V_per_m2": 14.4, "asymmetry": 0.06}, "F2": {"Vzz_1e21_V_per_m2": 14.7, "asymmetry": 0.09}, "F3": {"Vzz_1e21_V_per_m2": 14.7, "asymmetry": 0.04}}}, "ground_state": {"method": "r²SCAN", "program": "dft", "energy_above_hull_meV_per_atom": 0, "magnetic_order": "none"}, "notes_on_the_results": {"notes": ["By Löwdin's projections, B1's p orbital along the axis of Vzz holds 0.50 electrons, and the two across it 0.61 each on average; B2's p orbital along the axis of Vzz holds 0.53 electrons, and the two across it 0.58 each on average; B3's p orbital along the axis of Vzz holds 0.51 electrons, and the two across it 0.56 each on average. These counts move charge from anions to cations, so they compare only between sites with like neighbours, and to about 0.03 electron. In our tests an imbalance of under 0.2 electron followed the gradient poorly.", "Where the asymmetry is near 1, Vzz's sign and axis say little."]}, "run_times": {"this_property": ["r²SCAN single point with electric field gradients (48 atoms, 96 k-points): 26 s on 16 vCPUs (AMD EPYC).", "r²SCAN single point (48 atoms, 96 k-points): 43 s on 16 vCPUs (AMD EPYC).", "Together these used 18 vCPU-minutes."]}}